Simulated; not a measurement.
{"material": "Os on AlGaSb₂(001)", "family": "semiconductors under one contact", "design": {"semiconductor": "AlGaSb2", "face": "(001)", "contact": "Os"}, "name": "Os on AlGaSb₂(001)", "semiconductor": "AlGaSb2", "semiconductor_face": "(001)", "contact": "Os", "contact_structure": "hcp", "contact_space_group": "P6_3/mmc", "spin": "none, so any magnetic order is left out", "terminating_element": null, "segregated_element": null, "method": "Periodic cells of alternating semiconductor and contact, each with two interfaces and its own orientation of the contact, which takes the strain. The learned potential PET-MAD chose each cell's endings and arrangement. Our DFT code then relaxed all but the semiconductor's middle in r²SCAN (PAW, 480 eV). A barrier joins r²SCAN's Fermi level to the bulk's HSE06 band edges through the electrostatic potential in that middle, with spin–orbit coupling in the valence edge. It and the interface energy are means of the cell's two interfaces. The interface energy is against the bulk semiconductor and the strained contact, whose strain energy is the learned potential's, at the chemical potentials given, which are in the middle of any range that is left free, and against the pure element for any added atoms. That with no reservoir has each cell at the potentials that favour it least, of those that the two crystals allow with the difference between the two mixed elements held as given. A relaxation has settled once its forces are under 0.12 eV/Å and the next step promises under 0.03 eV, or once they are under 0.35 eV/Å and two steps have gained under 0.03 eV.", "check_against_measurements": {"summary": "The calculated electron barriers were compared with 84 published values, for cleanly laid metals and a few silicides on 16 semiconductors, and their difference between two semiconductors under one contact was 0.42 eV off (root mean square), or 0.38 eV without two partly finished cases. Diamond, SiC, GaN and ZnO were then set aside, as their barriers had been 0.6 to 1.2 eV off in separate checks of changing the contact, and on the other eleven it was 0.30 eV off, against 0.58 eV for predicting none, with barriers that were 0.16 eV too low on average, and nearly 0.4 eV on ZnS, ZnTe and CdTe. The difference between two contacts on one III–V crystal was worse than predicting none, and so was that between two nitrides or other such compounds on Si or Ge. On Ge, counting a later comparison, six of the seven contacts that were calculated under 0.35 eV measure 0.49 to 0.60. The ordered alloys, InAs, GaSb, AlSb, AlP, BP, BAs, BeTe, CdSe, the polar faces of CdS, compound contacts on any of these but Si and Ge, hole barriers, interface energies and the effect of changing the face are unchecked.", "properties": {"electron barrier": {"bar": "missed, with an error in a change of 0.42 eV, against a bar of 0.40 and 1.50 for predicting no change, once two partly finished cases are counted", "least_change_taken_as_resolved": "0.45 eV"}}, "failed": {"a barrier's change between two contacts on one III–V crystal": "an error in a change of 0.22 eV, against a bar of 0.40 and 0.17 for predicting no change", "a barrier's change between two nitrides or other such compounds on Si or Ge": "an error in a change of 0.36 eV, against a bar of 0.40 and 0.26 for predicting no change"}}, "notes": ["every interface is clean and at 0 K; the search lets the outer 3 to 4 Å of each crystal mix, which for a reactive metal can take up most or all of the contact, as that may be only 11 Å thick", "the search is short and can miss the lowest arrangement, and the barriers have no image lowering or band bending", "the k-mesh is shifted to leave out the zone's centre, so states at a band's very edge aren't sampled; a negative barrier means that the Fermi level lies in the band, and its size is rough", "VASP supplied the band edges' small steps from the k-mesh to the true extrema, and the spin–orbit shift", "the two mixed elements' chemical potentials differ as the energies of formation of AlSb and GaSb do, or as nearly as the contact allows", "AlGaSb₂ is an ordered crystal, which stands for the alloy with equal parts", "a parent compound's calculated gap is 0.2 to 0.4 eV too narrow, so this crystal's is probably narrower than the real alloy's"], "caution": "Some of these results are doubtful; see the notes after them.", "electron_barrier_eV": 0.49, "hole_barrier_eV": 0.36, "hse06_band_gap_eV": 0.85, "interface_energy_J_per_m2": 1.42, "interface_energy_with_no_reservoir_J_per_m2": 1.5, "values_are": "means over the cells", "cells_without_a_result": 0, "barrier_standard_error_eV": 0.12, "barrier_standard_error_is": "from the difference between a cell's two interfaces", "chemical_potentials_against_the_elements_eV": {"Al": -0.3, "Ga": -0.23, "Sb": -0.23, "Os": 0.0}, "cells": [{"contact_face": "(0001)", "contact_strains_percent": [0.7, -3.1], "area_angstrom2": 95.0, "formula": "Al25Ga22Os118Sb45", "electron_barrier_eV": 0.43, "hole_barrier_eV": 0.42, "interface_energy_J_per_m2": 1.51, "rough_electron_barriers_at_the_semiconductors_upper_and_lower_faces_from_the_field_in_its_middle_eV": [0.51, 0.34], "k_mesh": [4, 4, 1], "largest_force_eV_per_angstrom": 0.113, "relaxation_settled": true, "thickest_mixed_layer_angstrom": 0.1, "contact_atoms": 118, "contact_atoms_over_3.6_angstrom_from_the_semiconductors": 84, "structure_from_the_learned_potential": {"lattice_angstrom": [[4.358, 8.716, 0.0], [-8.716, 4.358, 0.0], [0.83, -3.572, 44.111]], "species": ["Os", "Os", "Os", "Os", "Os", "Os", "Os", "Os", "Os", "Os", "Os", "Os", "Os", "Os", "Os", "Os", "Os", "Os", "Os", "Os", "Os", "Os", "Os", "Os", "Os", "Os", "Os", "Os", "Ga", "Os", "Al", "Al", "Al", "Al", "Sb", "Sb", "Sb", "Sb", "Sb", "Al", "Sb", "Sb", "Sb", "Sb", "Sb", "Ga", "Ga", "Ga", "Ga", "Ga", "Sb", "Sb", "Sb", "Sb", "Sb", "Al", "Al", "Al", "Al", "Al", "Sb", "Sb", "Sb", "Sb", "Sb", "Ga", "Ga", "Ga", "Ga", "Ga", "Sb", "Sb", "Sb", "Sb", "Sb", "Al", "Al", "Al", "Al", "Al", "Sb", "Sb", "Sb", "Sb", "Sb", "Ga", "Ga", "Ga", "Ga", "Ga", "Sb", "Sb", "Sb", "Sb", "Sb", "Al", "Al", "Al", "Al", "Al", "Sb", "Sb", "Sb", "Sb", "Sb", "Ga", "Ga", "Ga", "Sb", "Ga", "Sb", "Sb", "Sb", "Sb", "Ga", "Al", "Ga", "Al", "Al", "Al", "Os", "Os", "Os", "Al", "Os", "Os", "Os", "Os", "Os", "Os", "Os", "Os", "Os", "Os", "Os", "Os", "Os", "Os", "Os", "Os", "Os", "Os", "Os", "Os", "Os", "Os", "Os", "Os", "Os", "Os", "Os", "Os", "Os", "Os", "Os", "Os", "Os", "Os", "Os", "Os", "Os", "Os", "Os", "Os", "Os", "Os", "Os", "Os", "Os", "Os", "Os", "Os", "Os", "Os", "Os", "Os", "Os", "Os", "Os", "Os", "Os", "Os", "Os", "Os", "Os", "Os", "Os", "Os", "Os", "Os", "Os", "Os", "Os", "Os", "Os", "Os", "Os", "Os", "Os", "Os", "Os", "Os", "Os", "Os", "Os", "Os", "Os", "Os", "Os", "Os"], "cartesian_positions_angstrom": [[-1.414, 2.313, -15.889], [1.211, 3.187, -15.868], [-8.108, 4.953, -15.87], [2.372, 8.436, -15.84], [0.322, 10.174, -15.847], [-3.441, 4.058, -15.835], [-4.917, 8.417, -15.829], [1.779, 5.802, -15.843], [-0.257, 7.545, -15.845], [-2.873, 6.676, -15.832], [-5.482, 5.823, -15.804], [-6.08, 3.202, -15.794], [-2.275, 9.31, -15.814], [-0.84, 4.915, -15.816], [-4.295, 11.046, -15.8], [1.278, 7.263, -13.738], [-3.368, 8.145, -13.733], [-0.708, 9.016, -13.728], [-5.404, 9.899, -13.717], [-3.871, 5.511, -13.692], [1.822, 9.915, -13.683], [0.74, 4.671, -13.71], [-1.908, 3.738, -13.669], [-6.622, 4.737, -13.689], [-4.543, 2.938, -13.695], [-1.318, 6.375, -13.714], [3.906, 8.179, -13.679], [-2.747, 10.762, -13.561], [0.096, 2.079, -13.556], [-5.945, 7.246, -13.51], [-4.341, 10.933, -11.62], [0.127, 6.509, -11.629], [-4.21, 7.047, -11.62], [-2.417, 2.419, -11.312], [2.287, 8.445, -11.493], [-2.082, 8.911, -11.418], [-5.956, 3.383, -11.428], [-2.267, 5.127, -11.377], [2.188, 4.551, -11.404], [-6.782, 6.048, -11.225], [-0.175, 2.138, -9.539], [-4.25, 2.176, -9.274], [-4.824, 6.488, -9.121], [0.681, 6.529, -9.008], [-4.943, 10.9, -9.001], [-4.333, 4.298, -7.707], [-4.396, 8.661, -7.67], [-0.018, 0.11, -7.736], [0.025, 4.231, -7.767], [0.028, 8.755, -7.689], [-6.537, 4.358, -6.152], [2.179, 4.358, -6.152], [2.179, 8.716, -6.152], [-2.179, 4.358, -6.152], [-2.179, 8.716, -6.152], [-2.179, 10.896, -4.608], [-6.537, 6.537, -4.608], [2.179, 6.537, -4.608], [-2.179, 2.179, -4.608], [-2.179, 6.537, -4.608], [-4.358, 2.179, -3.064], [-4.358, 6.537, -3.064], [-4.358, 10.896, -3.064], [0.0, 2.179, -3.064], [0.0, 6.537, -3.064], [-4.358, 4.358, -1.532], [-4.358, 8.716, -1.532], [0.0, 0.0, -1.532], [0.0, 4.358, -1.532], [0.0, 8.716, -1.532], [-6.537, 4.358, 0.0], [2.179, 4.358, 0.0], [2.179, 8.716, 0.0], [-2.179, 4.358, 0.0], [-2.179, 8.716, 0.0], [-2.179, 10.896, 1.544], [-6.537, 6.537, 1.544], [2.179, 6.537, 1.544], [-2.179, 2.179, 1.544], [-2.179, 6.537, 1.544], [-4.358, 2.179, 3.088], [-4.358, 6.537, 3.088], [-4.358, 10.896, 3.088], [0.0, 2.179, 3.088], [0.0, 6.537, 3.088], [-4.358, 4.358, 4.62], [-4.358, 8.716, 4.62], [0.0, 0.0, 4.62], [0.0, 4.358, 4.62], [0.0, 8.716, 4.62], [-6.537, 4.358, 6.152], [2.179, 4.358, 6.152], [2.179, 8.716, 6.152], [-2.179, 4.358, 6.152], [-2.179, 8.716, 6.152], [-2.151, 10.876, 7.75], [-6.536, 6.506, 7.677], [2.221, 6.535, 7.645], [-2.213, 2.217, 7.696], [-2.169, 6.546, 7.69], [0.054, 6.608, 9.165], [-0.014, 2.416, 9.204], [-4.363, 6.516, 9.217], [-4.379, 10.711, 9.25], [-4.323, 2.191, 9.371], [-5.331, 8.555, 10.68], [0.737, 8.677, 10.693], [0.879, 4.585, 10.695], [3.569, 8.813, 10.707], [-4.517, 4.431, 10.829], [-2.511, 4.428, 12.911], [1.024, 2.615, 12.922], [-2.316, 8.812, 12.948], [2.93, 6.233, 12.987], [-5.595, 4.676, 13.045], [0.114, 5.4, 13.096], [0.592, 8.37, 13.127], [-4.898, 7.764, 13.115], [-1.744, 1.631, 13.133], [-3.888, 12.782, 13.151], [1.163, 6.609, 15.114], [-4.036, 4.839, 15.172], [0.008, 1.344, 15.182], [-0.273, 10.95, 15.187], [-6.076, 6.582, 15.165], [-6.681, 3.915, 15.192], [-3.455, 7.457, 15.212], [-1.453, 5.733, 15.22], [-0.897, 8.357, 15.233], [1.743, 9.236, 15.241], [-2.91, 10.086, 15.251], [0.58, 3.955, 15.258], [-2.013, 3.102, 15.268], [3.76, 7.47, 15.276], [-5.483, 9.198, 15.27], [0.101, 5.462, 17.348], [-4.554, 6.309, 17.345], [-6.584, 8.045, 17.348], [-7.16, 5.44, 17.342], [-3.963, 8.924, 17.357], [0.676, 8.062, 17.357], [-0.478, 2.822, 17.371], [-2.525, 4.574, 17.372], [-5.134, 3.697, 17.377], [3.29, 8.939, 17.385], [-1.936, 7.184, 17.382], [-3.39, 11.556, 17.388], [2.688, 6.314, 17.386], [-1.368, 9.811, 17.391], [-3.104, 1.962, 17.41], [-2.908, 10.082, 19.564], [-3.488, 7.464, 19.554], [-4.069, 4.853, 19.553], [-0.294, 10.956, 19.551], [-4.944, 11.824, 19.562], [-5.522, 9.207, 19.556], [-6.099, 6.594, 19.547], [-6.678, 3.986, 19.555], [1.739, 9.209, 19.566], [1.157, 6.597, 19.559], [0.583, 3.984, 19.554], [0.008, 1.366, 19.555], [-0.869, 8.339, 19.558], [-1.448, 5.722, 19.557], [-2.03, 3.112, 19.562], [-3.976, 8.93, 21.733], [-4.557, 6.316, 21.732], [-5.136, 3.702, 21.737], [-1.36, 9.804, 21.738], [2.705, 6.315, 21.734], [-6.59, 8.058, 21.729], [-7.168, 5.447, 21.733], [-3.392, 11.548, 21.732], [0.671, 8.06, 21.735], [0.092, 5.444, 21.735], [-0.486, 2.83, 21.732], [3.289, 8.933, 21.732], [-1.941, 7.188, 21.732], [-2.524, 4.574, 21.732], [-3.104, 1.96, 21.739], [-2.906, 10.082, 23.912], [-3.486, 7.466, 23.912], [-4.068, 4.854, 23.915], [-0.293, 10.954, 23.916], [-4.942, 11.825, 23.903], [-5.521, 9.209, 23.911], [-6.101, 6.595, 23.914], [-6.682, 3.982, 23.906], [1.74, 9.21, 23.913], [1.158, 6.597, 23.913], [0.58, 3.979, 23.911], [-0.0, 1.365, 23.912], [-0.876, 8.339, 23.914], [-1.456, 5.724, 23.912], [-2.036, 3.11, 23.916], [-3.975, 8.927, 26.086], [-4.55, 6.32, 26.095], [-5.135, 3.699, 26.092], [-1.359, 9.804, 26.096], [2.703, 6.313, 26.081], [-6.59, 8.059, 26.084], [-7.176, 5.441, 26.088], [-3.393, 11.55, 26.087], [0.664, 8.064, 26.092], [0.087, 5.444, 26.081], [-0.492, 2.824, 26.083], [3.285, 8.931, 26.082], [-1.94, 7.191, 26.1], [-2.523, 4.576, 26.095], [-3.109, 1.958, 26.089]]}, "structure_relaxed_in_r2scan": {"lattice_angstrom": [[4.358, 8.716, 0.0], [-8.716, 4.358, 0.0], [0.843, -3.573, 44.091]], "species": ["Os", "Os", "Os", "Os", "Os", "Os", "Os", "Os", "Os", "Os", "Os", "Os", "Os", "Os", "Os", "Os", "Os", "Os", "Os", "Os", "Os", "Os", "Os", "Os", "Os", "Os", "Os", "Os", "Ga", "Os", "Al", "Al", "Al", "Al", "Sb", "Sb", "Sb", "Sb", "Sb", "Al", "Sb", "Sb", "Sb", "Sb", "Sb", "Ga", "Ga", "Ga", "Ga", "Ga", "Sb", "Sb", "Sb", "Sb", "Sb", "Al", "Al", "Al", "Al", "Al", "Sb", "Sb", "Sb", "Sb", "Sb", "Ga", "Ga", "Ga", "Ga", "Ga", "Sb", "Sb", "Sb", "Sb", "Sb", "Al", "Al", "Al", "Al", "Al", "Sb", "Sb", "Sb", "Sb", "Sb", "Ga", "Ga", "Ga", "Ga", "Ga", "Sb", "Sb", "Sb", "Sb", "Sb", "Al", "Al", "Al", "Al", "Al", "Sb", "Sb", "Sb", "Sb", "Sb", "Ga", "Ga", "Ga", "Sb", "Ga", "Sb", "Sb", "Sb", "Sb", "Ga", "Al", "Ga", "Al", "Al", "Al", "Os", "Os", "Os", "Al", "Os", "Os", "Os", "Os", "Os", "Os", "Os", "Os", "Os", "Os", "Os", "Os", "Os", "Os", "Os", "Os", "Os", "Os", "Os", "Os", "Os", "Os", "Os", "Os", "Os", "Os", "Os", "Os", "Os", "Os", "Os", "Os", "Os", "Os", "Os", "Os", "Os", "Os", "Os", "Os", "Os", "Os", "Os", "Os", "Os", "Os", "Os", "Os", "Os", "Os", "Os", "Os", "Os", "Os", "Os", "Os", "Os", "Os", "Os", "Os", "Os", "Os", "Os", "Os", "Os", "Os", "Os", "Os", "Os", "Os", "Os", "Os", "Os", "Os", "Os", "Os", "Os", "Os", "Os", "Os", "Os", "Os", "Os", "Os", "Os", "Os"], "cartesian_positions_angstrom": [[-1.427, 2.31, -15.912], [1.204, 3.189, -15.874], [-8.112, 4.955, -15.874], [2.37, 8.43, -15.847], [0.294, 10.175, -15.851], [-3.46, 4.054, -15.844], [-4.912, 8.427, -15.828], [1.773, 5.804, -15.846], [-0.256, 7.557, -15.846], [-2.88, 6.682, -15.838], [-5.498, 5.813, -15.815], [-6.096, 3.208, -15.818], [-2.282, 9.305, -15.827], [-0.84, 4.912, -15.841], [-4.306, 11.051, -15.81], [1.282, 7.29, -13.744], [-3.374, 8.143, -13.742], [-0.725, 9.014, -13.723], [-5.416, 9.896, -13.732], [-3.868, 5.53, -13.726], [1.82, 9.902, -13.754], [0.732, 4.683, -13.732], [-1.931, 3.755, -13.724], [-6.618, 4.728, -13.699], [-4.575, 2.945, -13.691], [-1.326, 6.358, -13.74], [3.894, 8.182, -13.686], [-2.755, 10.763, -13.507], [0.074, 2.089, -13.642], [-5.932, 7.264, -13.57], [-4.397, 10.943, -11.61], [0.089, 6.737, -11.62], [-4.212, 6.993, -11.623], [-3.041, 2.482, -11.622], [2.338, 8.59, -11.485], [-2.112, 8.922, -11.399], [-5.992, 3.421, -11.392], [-2.192, 5.099, -11.384], [2.131, 4.541, -11.456], [-6.904, 6.048, -11.318], [-0.285, 2.121, -9.537], [-4.116, 2.167, -9.187], [-4.934, 6.5, -9.144], [0.69, 6.506, -9.003], [-4.966, 10.917, -8.98], [-4.336, 4.35, -7.711], [-4.404, 8.659, -7.677], [-0.015, 0.148, -7.726], [0.03, 4.182, -7.764], [0.038, 8.721, -7.659], [-6.537, 4.358, -6.152], [2.179, 4.358, -6.152], [2.179, 8.716, -6.152], [-2.179, 4.358, -6.152], [-2.179, 8.716, -6.152], [-2.179, 10.896, -4.608], [-6.537, 6.537, -4.608], [2.179, 6.537, -4.608], [-2.179, 2.179, -4.608], [-2.179, 6.537, -4.608], [-4.358, 2.179, -3.064], [-4.358, 6.537, -3.064], [-4.358, 10.896, -3.064], [0.0, 2.179, -3.064], [0.0, 6.537, -3.064], [-4.358, 4.358, -1.532], [-4.358, 8.716, -1.532], [0.0, 0.0, -1.532], [0.0, 4.358, -1.532], [0.0, 8.716, -1.532], [-6.537, 4.358, 0.0], [2.179, 4.358, 0.0], [2.179, 8.716, 0.0], [-2.179, 4.358, 0.0], [-2.179, 8.716, 0.0], [-2.179, 10.896, 1.544], [-6.537, 6.537, 1.544], [2.179, 6.537, 1.544], [-2.179, 2.179, 1.544], [-2.179, 6.537, 1.544], [-4.358, 2.179, 3.088], [-4.358, 6.537, 3.088], [-4.358, 10.896, 3.088], [0.0, 2.179, 3.088], [0.0, 6.537, 3.088], [-4.358, 4.358, 4.62], [-4.358, 8.716, 4.62], [0.0, 0.0, 4.62], [0.0, 4.358, 4.62], [0.0, 8.716, 4.62], [-6.537, 4.358, 6.152], [2.179, 4.358, 6.152], [2.179, 8.716, 6.152], [-2.179, 4.358, 6.152], [-2.179, 8.716, 6.152], [-2.164, 10.875, 7.761], [-6.55, 6.503, 7.69], [2.247, 6.538, 7.647], [-2.211, 2.214, 7.712], [-2.188, 6.546, 7.684], [0.057, 6.624, 9.113], [-0.02, 2.433, 9.241], [-4.372, 6.526, 9.223], [-4.379, 10.706, 9.287], [-4.326, 2.179, 9.384], [-5.367, 8.544, 10.704], [0.723, 8.648, 10.694], [0.83, 4.647, 10.701], [3.564, 8.846, 10.761], [-4.569, 4.434, 10.822], [-2.533, 4.488, 12.924], [0.986, 2.575, 12.957], [-2.325, 8.769, 12.972], [2.932, 6.243, 12.998], [-5.595, 4.675, 13.068], [0.101, 5.404, 13.088], [0.595, 8.361, 13.133], [-4.921, 7.75, 13.137], [-1.764, 1.629, 13.143], [-3.844, 12.738, 13.174], [1.153, 6.614, 15.121], [-4.054, 4.843, 15.175], [0.014, 1.355, 15.247], [-0.286, 10.954, 15.213], [-6.096, 6.594, 15.216], [-6.67, 3.946, 15.236], [-3.473, 7.476, 15.246], [-1.457, 5.72, 15.228], [-0.898, 8.363, 15.261], [1.733, 9.24, 15.249], [-2.92, 10.083, 15.261], [0.567, 3.959, 15.275], [-1.994, 3.117, 15.267], [3.759, 7.468, 15.28], [-5.494, 9.214, 15.282], [0.096, 5.459, 17.359], [-4.552, 6.307, 17.365], [-6.587, 8.059, 17.368], [-7.154, 5.441, 17.375], [-3.97, 8.934, 17.365], [0.67, 8.076, 17.368], [-0.484, 2.83, 17.381], [-2.536, 4.573, 17.365], [-5.12, 3.705, 17.404], [3.276, 8.938, 17.393], [-1.934, 7.188, 17.381], [-3.386, 11.554, 17.392], [2.694, 6.323, 17.398], [-1.369, 9.813, 17.412], [-3.099, 1.971, 17.418], [-2.912, 10.088, 19.549], [-3.489, 7.47, 19.527], [-4.063, 4.857, 19.553], [-0.292, 10.958, 19.54], [-4.94, 11.824, 19.538], [-5.521, 9.211, 19.534], [-6.099, 6.596, 19.532], [-6.682, 3.981, 19.552], [1.741, 9.211, 19.564], [1.155, 6.599, 19.528], [0.584, 3.987, 19.54], [0.008, 1.37, 19.536], [-0.868, 8.338, 19.545], [-1.45, 5.722, 19.523], [-2.028, 3.118, 19.558], [-3.977, 8.937, 21.725], [-4.557, 6.324, 21.727], [-5.136, 3.711, 21.738], [-1.364, 9.809, 21.732], [2.709, 6.323, 21.731], [-6.589, 8.066, 21.73], [-7.17, 5.454, 21.732], [-3.397, 11.556, 21.738], [0.67, 8.067, 21.716], [0.088, 5.453, 21.73], [-0.486, 2.835, 21.737], [3.29, 8.94, 21.729], [-1.94, 7.197, 21.735], [-2.52, 4.586, 21.719], [-3.1, 1.969, 21.736], [-2.904, 10.076, 23.908], [-3.482, 7.461, 23.898], [-4.061, 4.847, 23.905], [-0.285, 10.95, 23.889], [-4.942, 11.816, 23.893], [-5.519, 9.204, 23.905], [-6.098, 6.59, 23.901], [-6.674, 3.978, 23.894], [1.741, 9.205, 23.898], [1.161, 6.594, 23.893], [0.584, 3.978, 23.896], [0.004, 1.363, 23.905], [-0.869, 8.335, 23.894], [-1.452, 5.721, 23.896], [-2.034, 3.107, 23.909], [-3.972, 8.923, 26.07], [-4.543, 6.32, 26.088], [-5.13, 3.699, 26.097], [-1.353, 9.805, 26.076], [2.697, 6.31, 26.077], [-6.588, 8.058, 26.092], [-7.171, 5.444, 26.079], [-3.386, 11.552, 26.077], [0.665, 8.06, 26.088], [0.09, 5.443, 26.078], [-0.483, 2.826, 26.094], [3.285, 8.933, 26.07], [-1.941, 7.19, 26.112], [-2.518, 4.578, 26.097], [-3.107, 1.96, 26.095]]}}, {"contact_face": "(10-10)", "contact_strains_percent": [6.1, 0.9], "area_angstrom2": 76.0, "formula": "Al21Ga17Os72Sb33", "electron_barrier_eV": 0.51, "hole_barrier_eV": 0.34, "interface_energy_J_per_m2": 1.15, "rough_electron_barriers_at_the_semiconductors_upper_and_lower_faces_from_the_field_in_its_middle_eV": [0.88, 0.13], "k_mesh": [4, 4, 1], "largest_force_eV_per_angstrom": 0.098, "relaxation_settled": true, "thickest_mixed_layer_angstrom": 0.0, "contact_atoms": 72, "contact_atoms_over_3.6_angstrom_from_the_semiconductors": 36, "structure_from_the_learned_potential": {"lattice_angstrom": [[8.716, 0.0, 0.0], [0.0, 8.716, 0.0], [-3.302, 0.72, 39.518]], "species": ["Os", "Os", "Os", "Os", "Os", "Os", "Os", "Os", "Os", "Os", "Os", "Os", "Os", "Os", "Os", "Os", "Os", "Os", "Al", "Al", "Al", "Ga", "Al", "Al", "Sb", "Sb", "Sb", "Sb", "Ga", "Ga", "Ga", "Ga", "Sb", "Sb", "Sb", "Sb", "Al", "Al", "Al", "Al", "Sb", "Sb", "Sb", "Sb", "Ga", "Ga", "Ga", "Ga", "Sb", "Sb", "Sb", "Sb", "Al", "Al", "Al", "Al", "Sb", "Sb", "Sb", "Sb", "Ga", "Ga", "Ga", "Ga", "Sb", "Sb", "Sb", "Sb", "Al", "Al", "Al", "Al", "Sb", "Sb", "Sb", "Sb", "Ga", "Ga", "Ga", "Sb", "Sb", "Sb", "Sb", "Sb", "Al", "Al", "Al", "Ga", "Al", "Os", "Os", "Os", "Os", "Os", "Os", "Os", "Os", "Os", "Os", "Os", "Os", "Os", "Os", "Os", "Os", "Os", "Os", "Os", "Os", "Os", "Os", "Os", "Os", "Os", "Os", "Os", "Os", "Os", "Os", "Os", "Os", "Os", "Os", "Os", "Os", "Os", "Os", "Os", "Os", "Os", "Os", "Os", "Os", "Os", "Os", "Os", "Os", "Os", "Os", "Os", "Os", "Os", "Os"], "cartesian_positions_angstrom": [[6.514, 2.172, -14.013], [6.514, 6.532, -14.012], [3.598, 2.175, -13.966], [3.598, 6.531, -13.966], [0.711, 2.173, -13.967], [0.71, 6.532, -13.967], [7.971, 4.353, -13.353], [5.064, 4.354, -13.352], [7.973, -0.004, -13.347], [5.058, -0.004, -13.343], [2.142, 4.354, -13.316], [2.155, -0.004, -13.305], [5.096, 6.532, -11.672], [5.097, 2.177, -11.671], [7.929, 2.175, -11.665], [7.93, 6.537, -11.665], [2.159, 6.54, -11.309], [2.157, 2.175, -11.31], [0.706, 4.363, -11.239], [0.732, 0.003, -11.229], [3.581, 0.004, -11.232], [3.57, 4.359, -11.22], [6.519, -0.001, -11.208], [6.531, 4.357, -11.208], [0.266, 2.186, -9.252], [0.267, 6.538, -9.252], [4.083, 6.562, -9.244], [4.082, 2.164, -9.243], [0.042, 0.004, -7.694], [0.041, 4.362, -7.688], [4.318, 0.006, -7.681], [4.315, 4.365, -7.697], [6.537, 8.716, -6.152], [6.537, 4.358, -6.152], [2.179, 0.0, -6.152], [2.179, 4.358, -6.152], [6.537, 6.537, -4.608], [6.537, 2.179, -4.608], [2.179, 6.537, -4.608], [2.179, 2.179, -4.608], [8.716, 6.537, -3.064], [0.0, 2.179, -3.064], [4.358, 6.537, -3.064], [4.358, 2.179, -3.064], [0.0, 0.0, -1.532], [0.0, 4.358, -1.532], [4.358, 0.0, -1.532], [4.358, 4.358, -1.532], [6.537, 8.716, 0.0], [6.537, 4.358, 0.0], [2.179, 0.0, 0.0], [2.179, 4.358, 0.0], [6.537, 6.537, 1.544], [6.537, 2.179, 1.544], [2.179, 6.537, 1.544], [2.179, 2.179, 1.544], [8.716, 6.537, 3.088], [0.0, 2.179, 3.088], [4.358, 6.537, 3.088], [4.358, 2.179, 3.088], [0.0, 0.0, 4.62], [0.0, 4.358, 4.62], [4.358, 0.0, 4.62], [4.358, 4.358, 4.62], [6.537, 8.716, 6.152], [6.537, 4.358, 6.152], [2.179, 0.0, 6.152], [2.179, 4.358, 6.152], [6.652, 6.543, 7.702], [6.637, 2.174, 7.718], [2.023, 6.547, 7.701], [2.142, 2.166, 7.699], [4.33, 6.394, 9.082], [4.376, 1.948, 9.186], [8.695, 6.969, 9.364], [0.051, 2.12, 9.329], [8.682, 4.562, 10.364], [4.289, 4.185, 10.556], [4.377, 8.412, 10.842], [6.539, 4.265, 12.024], [2.081, 4.568, 12.182], [2.001, 0.71, 12.231], [7.124, 1.007, 12.247], [4.685, 7.272, 13.52], [1.688, 7.263, 14.101], [1.738, 2.768, 14.133], [7.638, 7.165, 14.137], [4.64, 2.887, 14.152], [7.607, 2.932, 14.19], [0.228, 0.668, 14.401], [6.125, 5.095, 14.572], [0.38, 5.082, 14.656], [3.183, 5.135, 14.652], [3.234, 0.696, 14.669], [6.075, 0.681, 14.705], [3.208, 7.258, 16.266], [6.113, 7.252, 16.267], [0.321, 2.877, 16.278], [6.126, 2.891, 16.279], [3.186, 2.903, 16.282], [0.311, 7.271, 16.291], [7.589, 5.07, 16.904], [4.665, 5.074, 16.926], [1.747, 5.075, 16.934], [1.768, 0.717, 16.943], [7.562, 0.717, 16.937], [4.652, 0.72, 16.981], [7.576, 2.899, 18.528], [7.555, 7.247, 18.516], [4.657, 2.904, 18.542], [4.658, 7.246, 18.537], [1.754, 2.899, 18.542], [1.772, 7.252, 18.529], [6.117, 5.074, 19.29], [6.126, 0.717, 19.288], [3.214, 5.075, 19.301], [3.192, 0.716, 19.3], [0.3, 5.081, 19.289], [0.304, 0.71, 19.29], [6.121, 2.893, 20.86], [6.122, 7.255, 20.859], [3.209, 2.894, 20.877], [3.209, 7.254, 20.876], [0.301, 2.896, 20.862], [0.302, 7.252, 20.864], [4.675, 5.074, 21.608], [4.674, 0.716, 21.612], [1.747, 5.074, 21.611], [1.744, 0.716, 21.616], [7.567, 5.074, 21.601], [7.57, 0.716, 21.604], [4.697, 2.894, 23.19], [4.697, 7.252, 23.19], [1.726, 2.894, 23.192], [1.726, 7.252, 23.19], [7.57, 2.894, 23.182], [7.57, 7.253, 23.18], [3.21, 5.073, 23.925], [3.21, 0.715, 23.927], [0.286, 5.074, 23.943], [0.286, 0.715, 23.946], [6.136, 5.073, 23.942], [6.136, 0.715, 23.944]]}, "structure_relaxed_in_r2scan": {"lattice_angstrom": [[8.716, 0.0, 0.0], [0.0, 8.716, 0.0], [-3.287, 0.697, 39.498]], "species": ["Os", "Os", "Os", "Os", "Os", "Os", "Os", "Os", "Os", "Os", "Os", "Os", "Os", "Os", "Os", "Os", "Os", "Os", "Al", "Al", "Al", "Ga", "Al", "Al", "Sb", "Sb", "Sb", "Sb", "Ga", "Ga", "Ga", "Ga", "Sb", "Sb", "Sb", "Sb", "Al", "Al", "Al", "Al", "Sb", "Sb", "Sb", "Sb", "Ga", "Ga", "Ga", "Ga", "Sb", "Sb", "Sb", "Sb", "Al", "Al", "Al", "Al", "Sb", "Sb", "Sb", "Sb", "Ga", "Ga", "Ga", "Ga", "Sb", "Sb", "Sb", "Sb", "Al", "Al", "Al", "Al", "Sb", "Sb", "Sb", "Sb", "Ga", "Ga", "Ga", "Sb", "Sb", "Sb", "Sb", "Sb", "Al", "Al", "Al", "Ga", "Al", "Os", "Os", "Os", "Os", "Os", "Os", "Os", "Os", "Os", "Os", "Os", "Os", "Os", "Os", "Os", "Os", "Os", "Os", "Os", "Os", "Os", "Os", "Os", "Os", "Os", "Os", "Os", "Os", "Os", "Os", "Os", "Os", "Os", "Os", "Os", "Os", "Os", "Os", "Os", "Os", "Os", "Os", "Os", "Os", "Os", "Os", "Os", "Os", "Os", "Os", "Os", "Os", "Os", "Os"], "cartesian_positions_angstrom": [[6.512, 2.177, -13.992], [6.51, 6.539, -13.99], [3.609, 2.17, -13.948], [3.606, 6.547, -13.946], [0.69, 2.178, -13.952], [0.692, 6.539, -13.952], [7.965, 4.358, -13.374], [5.061, 4.357, -13.372], [7.968, 0.0, -13.367], [5.058, 0.0, -13.356], [2.149, 4.356, -13.32], [2.152, 0.001, -13.305], [5.106, 6.536, -11.699], [5.111, 2.18, -11.698], [7.907, 2.18, -11.697], [7.91, 6.537, -11.698], [2.17, 6.539, -11.325], [2.168, 2.176, -11.326], [0.684, 4.359, -11.269], [0.699, -0.001, -11.254], [3.606, 0.001, -11.252], [3.605, 4.356, -11.256], [6.514, -0.003, -11.204], [6.526, 4.361, -11.207], [0.288, 2.182, -9.297], [0.29, 6.533, -9.297], [4.052, 6.55, -9.274], [4.05, 2.166, -9.274], [0.041, -0.0, -7.7], [0.04, 4.358, -7.695], [4.319, 0.0, -7.689], [4.319, 4.358, -7.699], [6.537, 8.716, -6.152], [6.537, 4.358, -6.152], [2.179, 0.0, -6.152], [2.179, 4.358, -6.152], [6.537, 6.537, -4.608], [6.537, 2.179, -4.608], [2.179, 6.537, -4.608], [2.179, 2.179, -4.608], [8.716, 6.537, -3.064], [0.0, 2.179, -3.064], [4.358, 6.537, -3.064], [4.358, 2.179, -3.064], [0.0, 0.0, -1.532], [0.0, 4.358, -1.532], [4.358, 0.0, -1.532], [4.358, 4.358, -1.532], [6.537, 8.716, 0.0], [6.537, 4.358, 0.0], [2.179, 0.0, 0.0], [2.179, 4.358, 0.0], [6.537, 6.537, 1.544], [6.537, 2.179, 1.544], [2.179, 6.537, 1.544], [2.179, 2.179, 1.544], [8.716, 6.537, 3.088], [0.0, 2.179, 3.088], [4.358, 6.537, 3.088], [4.358, 2.179, 3.088], [0.0, 0.0, 4.62], [0.0, 4.358, 4.62], [4.358, 0.0, 4.62], [4.358, 4.358, 4.62], [6.537, 8.716, 6.152], [6.537, 4.358, 6.152], [2.179, 0.0, 6.152], [2.179, 4.358, 6.152], [6.642, 6.539, 7.71], [6.615, 2.182, 7.742], [2.011, 6.551, 7.698], [2.11, 2.169, 7.698], [4.308, 6.443, 9.097], [4.33, 1.981, 9.226], [8.688, 7.023, 9.376], [0.038, 2.057, 9.361], [8.595, 4.552, 10.231], [4.267, 4.245, 10.596], [4.41, 8.436, 10.883], [6.526, 4.282, 12.028], [1.964, 4.799, 12.253], [2.025, 0.866, 12.286], [7.078, 1.01, 12.266], [4.696, 7.31, 13.593], [1.728, 7.233, 14.138], [1.78, 2.851, 14.168], [7.632, 7.178, 14.153], [4.667, 2.859, 14.15], [7.61, 2.918, 14.207], [0.286, 0.666, 14.53], [6.14, 5.07, 14.617], [0.375, 5.061, 14.651], [3.229, 5.086, 14.678], [3.229, 0.684, 14.709], [6.104, 0.674, 14.722], [3.236, 7.241, 16.292], [6.127, 7.229, 16.283], [0.328, 2.858, 16.301], [6.135, 2.883, 16.302], [3.221, 2.879, 16.314], [0.317, 7.253, 16.302], [7.604, 5.044, 16.888], [4.692, 5.054, 16.91], [1.764, 5.055, 16.893], [1.769, 0.695, 16.905], [7.58, 0.699, 16.906], [4.68, 0.703, 16.969], [7.587, 2.875, 18.517], [7.561, 7.225, 18.5], [4.686, 2.888, 18.543], [4.687, 7.224, 18.527], [1.765, 2.874, 18.522], [1.788, 7.231, 18.508], [6.14, 5.052, 19.3], [6.135, 0.698, 19.303], [3.223, 5.052, 19.306], [3.219, 0.697, 19.305], [0.325, 5.061, 19.29], [0.317, 0.69, 19.296], [6.14, 2.874, 20.869], [6.137, 7.235, 20.867], [3.214, 2.874, 20.876], [3.219, 7.234, 20.873], [0.321, 2.875, 20.87], [0.32, 7.232, 20.867], [4.686, 5.054, 21.588], [4.685, 0.698, 21.599], [1.766, 5.055, 21.594], [1.76, 0.695, 21.598], [7.585, 5.054, 21.585], [7.588, 0.695, 21.588], [4.72, 2.878, 23.168], [4.721, 7.232, 23.166], [1.729, 2.876, 23.168], [1.729, 7.233, 23.165], [7.586, 2.874, 23.163], [7.585, 7.235, 23.16], [3.221, 5.056, 23.916], [3.223, 0.695, 23.914], [0.293, 5.055, 23.943], [0.296, 0.696, 23.947], [6.163, 5.056, 23.943], [6.157, 0.696, 23.943]]}}, {"contact_face": "(0001)", "contact_strains_percent": [4.8, -1.4], "area_angstrom2": 114.0, "formula": "Al32Ga25Os135Sb53", "electron_barrier_eV": 0.56, "hole_barrier_eV": 0.29, "interface_energy_J_per_m2": 1.42, "rough_electron_barriers_at_the_semiconductors_upper_and_lower_faces_from_the_field_in_its_middle_eV": [0.83, 0.29], "k_mesh": [4, 2, 1], "largest_force_eV_per_angstrom": 0.095, "relaxation_settled": true, "thickest_mixed_layer_angstrom": 0.2, "contact_atoms": 135, "contact_atoms_over_3.6_angstrom_from_the_semiconductors": 99, "structure_from_the_learned_potential": {"lattice_angstrom": [[4.358, 8.716, 0.0], [-8.716, 8.716, 0.0], [-3.19, -3.278, 43.865]], "species": ["Os", "Os", "Os", "Os", "Os", "Os", "Os", "Os", "Os", "Os", "Os", "Os", "Os", "Os", "Os", "Os", "Os", "Os", "Os", "Os", "Os", "Os", "Os", "Os", "Os", "Os", "Os", "Os", "Os", "Os", "Os", "Os", "Os", "Os", "Al", "Al", "Al", "Al", "Al", "Al", "Ga", "Al", "Sb", "Sb", "Sb", "Sb", "Sb", "Sb", "Sb", "Sb", "Sb", "Sb", "Sb", "Ga", "Ga", "Ga", "Ga", "Ga", "Ga", "Sb", "Sb", "Sb", "Sb", "Sb", "Sb", "Al", "Al", "Al", "Al", "Al", "Al", "Sb", "Sb", "Sb", "Sb", "Sb", "Sb", "Ga", "Ga", "Ga", "Ga", "Ga", "Ga", "Sb", "Sb", "Sb", "Sb", "Sb", "Sb", "Al", "Al", "Al", "Al", "Al", "Al", "Sb", "Sb", "Sb", "Sb", "Sb", "Sb", "Ga", "Ga", "Ga", "Ga", "Ga", "Ga", "Sb", "Sb", "Sb", "Sb", "Sb", "Sb", "Al", "Al", "Al", "Al", "Al", "Al", "Sb", "Sb", "Sb", "Sb", "Sb", "Sb", "Ga", "Ga", "Ga", "Ga", "Ga", "Ga", "Sb", "Sb", "Sb", "Sb", "Sb", "Sb", "Al", "Al", "Al", "Al", "Al", "Al", "Os", "Os", "Os", "Os", "Os", "Os", "Os", "Os", "Os", "Os", "Os", "Os", "Os", "Os", "Os", "Os", "Al", "Os", "Os", "Os", "Os", "Os", "Os", "Os", "Os", "Os", "Os", "Os", "Os", "Os", "Os", "Os", "Os", "Os", "Os", "Os", "Os", "Os", "Os", "Os", "Os", "Os", "Os", "Os", "Os", "Os", "Os", "Os", "Os", "Os", "Os", "Os", "Os", "Os", "Os", "Os", "Os", "Os", "Os", "Os", "Os", "Os", "Os", "Os", "Os", "Os", "Os", "Os", "Os", "Os", "Os", "Os", "Os", "Os", "Os", "Os", "Os", "Os", "Os", "Os", "Os", "Os", "Os", "Os", "Os", "Os", "Os", "Os", "Os", "Os", "Os", "Os", "Os", "Os", "Os", "Os", "Os", "Os", "Os", "Os", "Os", "Os"], "cartesian_positions_angstrom": [[0.134, 9.569, -15.883], [-0.642, 4.957, -15.865], [-1.693, 7.536, -15.861], [-2.406, 2.913, -15.856], [-1.898, 14.694, -15.843], [-3.703, 12.647, -15.842], [-4.446, 8.02, -15.836], [-5.486, 10.595, -15.837], [2.181, 4.452, -15.828], [-7.322, 8.561, -15.828], [1.18, 7.007, -15.836], [-0.916, 12.14, -15.839], [2.963, 9.061, -15.801], [-2.686, 10.091, -15.818], [0.372, 2.396, -15.8], [-4.747, 15.236, -15.796], [-3.454, 5.47, -15.81], [-6.0, 7.552, -13.769], [0.398, 11.136, -13.782], [-0.446, 6.526, -13.78], [-3.408, 14.19, -13.748], [-5.226, 12.149, -13.739], [-1.376, 9.091, -13.756], [1.343, 8.588, -13.74], [0.616, 3.983, -13.731], [-4.206, 9.578, -13.73], [-2.139, 4.476, -13.736], [-6.991, 10.109, -13.711], [-0.688, 13.7, -13.721], [-2.449, 11.664, -13.691], [2.442, 5.997, -13.665], [-1.225, 1.922, -13.645], [-4.437, 16.78, -13.617], [-3.163, 7.014, -13.634], [0.894, 6.946, -11.787], [0.328, 2.39, -11.751], [-0.913, 10.759, -11.724], [-4.784, 6.56, -11.703], [-4.549, 15.157, -11.691], [-2.666, 3.126, -11.675], [-4.338, 11.041, -11.634], [-1.762, 5.86, -11.594], [-6.515, 13.102, -11.491], [-6.929, 8.566, -11.479], [-2.751, 8.68, -11.456], [2.692, 9.05, -11.435], [-2.332, 13.254, -11.405], [0.322, 10.966, -9.336], [-0.029, 6.521, -9.305], [-3.893, 6.464, -9.21], [0.628, 2.174, -9.074], [-5.048, 10.872, -9.063], [-5.081, 15.248, -9.084], [-4.374, 4.349, -7.731], [-4.366, 8.63, -7.726], [-4.383, 13.108, -7.713], [0.016, -0.07, -7.698], [0.023, 4.369, -7.681], [0.018, 8.749, -7.762], [-2.179, 13.075, -6.152], [-6.537, 8.716, -6.152], [2.179, 4.358, -6.152], [2.179, 8.716, -6.152], [-2.179, 4.358, -6.152], [-2.179, 8.716, -6.152], [-2.179, 10.896, -4.608], [-6.537, 6.537, -4.608], [-6.537, 10.896, -4.608], [2.179, 6.537, -4.608], [-2.179, 2.179, -4.608], [-2.179, 6.537, -4.608], [0.0, 10.896, -3.064], [-4.358, 6.537, -3.064], [-4.358, 10.896, -3.064], [-4.358, 15.254, -3.064], [0.0, 2.179, -3.064], [0.0, 6.537, -3.064], [-4.358, 4.358, -1.532], [-4.358, 8.716, -1.532], [-4.358, 13.075, -1.532], [0.0, 0.0, -1.532], [0.0, 4.358, -1.532], [0.0, 8.716, -1.532], [-2.179, 13.075, 0.0], [-6.537, 8.716, 0.0], [2.179, 4.358, 0.0], [2.179, 8.716, 0.0], [-2.179, 4.358, 0.0], [-2.179, 8.716, 0.0], [-2.179, 10.896, 1.544], [-6.537, 6.537, 1.544], [-6.537, 10.896, 1.544], [2.179, 6.537, 1.544], [-2.179, 2.179, 1.544], [-2.179, 6.537, 1.544], [0.0, 10.896, 3.088], [-4.358, 6.537, 3.088], [-4.358, 10.896, 3.088], [-4.358, 15.254, 3.088], [0.0, 2.179, 3.088], [0.0, 6.537, 3.088], [-4.358, 4.358, 4.62], [-4.358, 8.716, 4.62], [-4.358, 13.075, 4.62], [0.0, 0.0, 4.62], [0.0, 4.358, 4.62], [0.0, 8.716, 4.62], [-2.179, 13.075, 6.152], [-6.537, 8.716, 6.152], [2.179, 4.358, 6.152], [2.179, 8.716, 6.152], [-2.179, 4.358, 6.152], [-2.179, 8.716, 6.152], [-2.278, 10.904, 7.722], [-6.555, 6.503, 7.667], [-6.581, 10.884, 7.677], [2.202, 6.575, 7.688], [-2.15, 2.17, 7.734], [-2.089, 6.548, 7.706], [-4.336, 6.548, 9.134], [-4.354, 15.162, 9.222], [-0.049, 10.981, 9.215], [-4.476, 10.823, 9.293], [0.081, 6.586, 9.313], [0.04, 2.122, 9.321], [-5.362, 13.04, 10.557], [-7.799, 8.571, 10.585], [0.778, 4.342, 10.726], [-5.152, 8.566, 10.712], [-4.234, 4.464, 10.727], [-0.056, 8.85, 10.822], [-1.873, 13.78, 12.809], [2.126, 10.55, 12.883], [-1.404, 6.884, 12.908], [2.758, 6.997, 12.942], [-3.578, 10.308, 12.937], [-6.887, 10.842, 12.955], [-4.411, 7.509, 13.01], [-4.819, 13.098, 13.028], [-7.404, 7.896, 13.053], [-0.255, 4.235, 13.059], [-3.298, 4.593, 13.046], [-0.733, 9.741, 13.145], [-5.064, 11.469, 15.0], [-5.863, 6.82, 15.039], [-3.089, 6.34, 15.06], [-2.008, 3.695, 15.086], [2.493, 5.291, 15.123], [-0.479, 12.922, 15.114], [-0.198, 5.783, 15.16], [-4.373, 16.063, 15.162], [0.592, 10.386, 15.169], [-2.175, 10.881, 15.175], [-6.903, 9.34, 15.17], [0.781, 3.216, 15.182], [-4.085, 8.847, 15.18], [-1.016, 1.149, 15.202], [1.562, 7.823, 15.209], [-1.224, 8.31, 15.209], [-3.296, 13.443, 15.254], [-4.613, 5.797, 17.21], [-1.787, 5.292, 17.221], [-3.826, 10.453, 17.243], [-5.616, 8.346, 17.25], [2.835, 6.811, 17.264], [0.811, 11.961, 17.256], [-0.762, 2.73, 17.262], [-2.808, 7.845, 17.261], [-6.609, 10.924, 17.262], [1.822, 9.392, 17.279], [-8.424, 8.873, 17.277], [-4.881, 12.98, 17.272], [1.046, 4.769, 17.288], [-0.972, 9.896, 17.292], [-3.046, 15.033, 17.277], [0.029, 7.33, 17.294], [-2.008, 12.458, 17.318], [-4.081, 8.869, 19.413], [-5.102, 11.427, 19.424], [2.588, 5.271, 19.436], [0.797, 3.21, 19.423], [-0.244, 5.777, 19.428], [-1.261, 8.344, 19.432], [-2.29, 10.907, 19.431], [-3.323, 13.479, 19.406], [-4.334, 16.037, 19.428], [1.568, 7.832, 19.436], [0.546, 10.402, 19.433], [-0.475, 12.967, 19.421], [-5.865, 6.805, 19.419], [-6.887, 9.373, 19.424], [-1.002, 1.172, 19.432], [-2.032, 3.744, 19.422], [-3.064, 6.295, 19.409], [-3.828, 10.417, 21.57], [-4.849, 12.979, 21.579], [2.846, 6.824, 21.577], [1.048, 4.772, 21.572], [0.024, 7.336, 21.572], [-0.998, 9.901, 21.574], [-2.03, 12.468, 21.565], [-3.054, 15.028, 21.569], [-8.435, 8.878, 21.574], [1.819, 9.389, 21.578], [0.796, 11.955, 21.576], [-4.59, 5.801, 21.566], [-5.615, 8.364, 21.566], [-6.638, 10.927, 21.576], [-0.748, 2.727, 21.573], [-1.778, 5.291, 21.572], [-2.802, 7.851, 21.567], [-4.082, 8.86, 23.717], [-5.106, 11.426, 23.731], [2.583, 5.272, 23.73], [0.791, 3.221, 23.723], [-0.23, 5.783, 23.72], [-1.257, 8.344, 23.719], [-2.286, 10.91, 23.712], [-3.31, 13.474, 23.719], [-4.335, 16.037, 23.726], [1.561, 7.834, 23.726], [0.538, 10.399, 23.727], [-0.493, 12.962, 23.716], [-5.876, 6.811, 23.714], [-6.9, 9.375, 23.724], [-1.001, 1.17, 23.724], [-2.024, 3.733, 23.724], [-3.053, 6.296, 23.723], [-3.816, 10.411, 25.863], [-4.846, 12.984, 25.878], [2.833, 6.83, 25.879], [1.038, 4.777, 25.879], [0.031, 7.332, 25.876], [-1.01, 9.905, 25.859], [-2.034, 12.457, 25.86], [-3.044, 15.024, 25.866], [-8.439, 8.877, 25.872], [1.822, 9.384, 25.874], [0.791, 11.961, 25.869], [-4.608, 5.805, 25.855], [-5.621, 8.362, 25.862], [-6.654, 10.936, 25.877], [-0.738, 2.721, 25.876], [-1.751, 5.282, 25.869], [-2.801, 7.858, 25.861]]}, "structure_relaxed_in_r2scan": {"lattice_angstrom": [[4.358, 8.716, 0.0], [-8.716, 8.716, 0.0], [-3.225, -3.305, 43.805]], "species": ["Os", "Os", "Os", "Os", "Os", "Os", "Os", "Os", "Os", "Os", "Os", "Os", "Os", "Os", "Os", "Os", "Os", "Os", "Os", "Os", "Os", "Os", "Os", "Os", "Os", "Os", "Os", "Os", "Os", "Os", "Os", "Os", "Os", "Os", "Al", "Al", "Al", "Al", "Al", "Al", "Ga", "Al", "Sb", "Sb", "Sb", "Sb", "Sb", "Sb", "Sb", "Sb", "Sb", "Sb", "Sb", "Ga", "Ga", "Ga", "Ga", "Ga", "Ga", "Sb", "Sb", "Sb", "Sb", "Sb", "Sb", "Al", "Al", "Al", "Al", "Al", "Al", "Sb", "Sb", "Sb", "Sb", "Sb", "Sb", "Ga", "Ga", "Ga", "Ga", "Ga", "Ga", "Sb", "Sb", "Sb", "Sb", "Sb", "Sb", "Al", "Al", "Al", "Al", "Al", "Al", "Sb", "Sb", "Sb", "Sb", "Sb", "Sb", "Ga", "Ga", "Ga", "Ga", "Ga", "Ga", "Sb", "Sb", "Sb", "Sb", "Sb", "Sb", "Al", "Al", "Al", "Al", "Al", "Al", "Sb", "Sb", "Sb", "Sb", "Sb", "Sb", "Ga", "Ga", "Ga", "Ga", "Ga", "Ga", "Sb", "Sb", "Sb", "Sb", "Sb", "Sb", "Al", "Al", "Al", "Al", "Al", "Al", "Os", "Os", "Os", "Os", "Os", "Os", "Os", "Os", "Os", "Os", "Os", "Os", "Os", "Os", "Os", "Os", "Al", "Os", "Os", "Os", "Os", "Os", "Os", "Os", "Os", "Os", "Os", "Os", "Os", "Os", "Os", "Os", "Os", "Os", "Os", "Os", "Os", "Os", "Os", "Os", "Os", "Os", "Os", "Os", "Os", "Os", "Os", "Os", "Os", "Os", "Os", "Os", "Os", "Os", "Os", "Os", "Os", "Os", "Os", "Os", "Os", "Os", "Os", "Os", "Os", "Os", "Os", "Os", "Os", "Os", "Os", "Os", "Os", "Os", "Os", "Os", "Os", "Os", "Os", "Os", "Os", "Os", "Os", "Os", "Os", "Os", "Os", "Os", "Os", "Os", "Os", "Os", "Os", "Os", "Os", "Os", "Os", "Os", "Os", "Os", "Os", "Os"], "cartesian_positions_angstrom": [[0.182, 9.588, -15.869], [-0.597, 4.968, -15.849], [-1.628, 7.547, -15.852], [-2.384, 2.939, -15.847], [-1.87, 14.722, -15.841], [-3.68, 12.667, -15.837], [-4.43, 8.049, -15.838], [-5.464, 10.628, -15.831], [2.218, 4.472, -15.822], [-7.273, 8.579, -15.807], [1.201, 7.03, -15.835], [-0.856, 12.158, -15.848], [3.002, 9.08, -15.798], [-2.643, 10.107, -15.847], [0.424, 2.408, -15.776], [-4.704, 15.266, -15.79], [-3.417, 5.489, -15.814], [-5.949, 7.563, -13.766], [0.421, 11.156, -13.779], [-0.395, 6.536, -13.776], [-3.369, 14.194, -13.755], [-5.222, 12.204, -13.742], [-1.372, 9.123, -13.771], [1.417, 8.608, -13.751], [0.679, 4.008, -13.735], [-4.156, 9.611, -13.758], [-2.12, 4.515, -13.726], [-6.916, 10.103, -13.669], [-0.664, 13.715, -13.736], [-2.371, 11.686, -13.756], [2.462, 6.026, -13.682], [-1.209, 1.946, -13.652], [-4.427, 16.815, -13.595], [-3.145, 7.066, -13.674], [0.879, 7.041, -11.77], [0.364, 2.412, -11.75], [-0.869, 10.733, -11.721], [-4.75, 6.504, -11.694], [-4.512, 15.142, -11.677], [-2.671, 3.147, -11.686], [-4.943, 10.786, -11.67], [-1.727, 5.93, -11.614], [-6.554, 13.203, -11.469], [-6.906, 8.486, -11.442], [-2.806, 8.763, -11.501], [2.73, 9.058, -11.437], [-2.318, 13.178, -11.455], [0.354, 10.97, -9.342], [-0.084, 6.515, -9.361], [-3.952, 6.454, -9.186], [0.642, 2.18, -9.05], [-5.105, 10.85, -9.019], [-5.033, 15.25, -9.072], [-4.39, 4.347, -7.713], [-4.383, 8.606, -7.701], [-4.37, 13.122, -7.703], [0.028, -0.07, -7.68], [0.028, 4.39, -7.68], [0.017, 8.726, -7.766], [-2.179, 13.075, -6.152], [-6.537, 8.716, -6.152], [2.179, 4.358, -6.152], [2.179, 8.716, -6.152], [-2.179, 4.358, -6.152], [-2.179, 8.716, -6.152], [-2.179, 10.896, -4.608], [-6.537, 6.537, -4.608], [-6.537, 10.896, -4.608], [2.179, 6.537, -4.608], [-2.179, 2.179, -4.608], [-2.179, 6.537, -4.608], [0.0, 10.896, -3.064], [-4.358, 6.537, -3.064], [-4.358, 10.896, -3.064], [-4.358, 15.254, -3.064], [0.0, 2.179, -3.064], [0.0, 6.537, -3.064], [-4.358, 4.358, -1.532], [-4.358, 8.716, -1.532], [-4.358, 13.075, -1.532], [0.0, 0.0, -1.532], [0.0, 4.358, -1.532], [0.0, 8.716, -1.532], [-2.179, 13.075, 0.0], [-6.537, 8.716, 0.0], [2.179, 4.358, 0.0], [2.179, 8.716, 0.0], [-2.179, 4.358, 0.0], [-2.179, 8.716, 0.0], [-2.179, 10.896, 1.544], [-6.537, 6.537, 1.544], [-6.537, 10.896, 1.544], [2.179, 6.537, 1.544], [-2.179, 2.179, 1.544], [-2.179, 6.537, 1.544], [0.0, 10.896, 3.088], [-4.358, 6.537, 3.088], [-4.358, 10.896, 3.088], [-4.358, 15.254, 3.088], [0.0, 2.179, 3.088], [0.0, 6.537, 3.088], [-4.358, 4.358, 4.62], [-4.358, 8.716, 4.62], [-4.358, 13.075, 4.62], [0.0, 0.0, 4.62], [0.0, 4.358, 4.62], [0.0, 8.716, 4.62], [-2.179, 13.075, 6.152], [-6.537, 8.716, 6.152], [2.179, 4.358, 6.152], [2.179, 8.716, 6.152], [-2.179, 4.358, 6.152], [-2.179, 8.716, 6.152], [-2.278, 10.906, 7.71], [-6.564, 6.499, 7.669], [-6.573, 10.881, 7.681], [2.181, 6.58, 7.704], [-2.112, 2.172, 7.727], [-2.094, 6.556, 7.694], [-4.328, 6.563, 9.122], [-4.36, 15.148, 9.223], [-0.026, 11.056, 9.173], [-4.46, 10.812, 9.285], [0.04, 6.636, 9.334], [0.055, 2.115, 9.349], [-5.326, 13.017, 10.584], [-7.867, 8.541, 10.632], [0.802, 4.379, 10.686], [-5.175, 8.555, 10.677], [-4.087, 4.506, 10.724], [-0.179, 8.961, 10.75], [-1.865, 13.698, 12.853], [2.178, 10.588, 12.954], [-1.448, 6.856, 12.945], [2.729, 6.996, 12.932], [-3.569, 10.335, 12.951], [-6.891, 10.821, 12.974], [-4.51, 7.559, 13.041], [-4.854, 13.106, 13.044], [-7.486, 7.953, 13.101], [-0.041, 4.328, 13.101], [-3.325, 4.562, 13.103], [-0.707, 9.71, 13.156], [-5.063, 11.43, 15.015], [-5.881, 6.809, 15.065], [-3.103, 6.322, 15.119], [-2.002, 3.698, 15.153], [2.467, 5.304, 15.136], [-0.449, 12.924, 15.153], [-0.212, 5.798, 15.204], [-4.41, 16.076, 15.194], [0.579, 10.389, 15.194], [-2.192, 10.868, 15.19], [-6.949, 9.339, 15.22], [0.807, 3.188, 15.228], [-4.025, 8.842, 15.208], [-1.018, 1.15, 15.248], [1.602, 7.808, 15.224], [-1.252, 8.298, 15.234], [-3.304, 13.448, 15.262], [-4.636, 5.791, 17.23], [-1.781, 5.29, 17.267], [-3.812, 10.445, 17.261], [-5.609, 8.354, 17.262], [2.834, 6.797, 17.284], [0.805, 11.961, 17.281], [-0.747, 2.721, 17.302], [-2.81, 7.841, 17.292], [-6.615, 10.916, 17.301], [1.819, 9.385, 17.31], [-8.443, 8.865, 17.317], [-4.891, 12.983, 17.302], [1.045, 4.764, 17.308], [-0.991, 9.896, 17.313], [-3.054, 15.026, 17.308], [0.041, 7.336, 17.312], [-2.006, 12.457, 17.329], [-4.075, 8.869, 19.404], [-5.098, 11.42, 19.423], [2.578, 5.275, 19.429], [0.805, 3.208, 19.415], [-0.241, 5.779, 19.412], [-1.258, 8.344, 19.418], [-2.29, 10.901, 19.425], [-3.325, 13.478, 19.402], [-4.345, 16.035, 19.427], [1.573, 7.827, 19.418], [0.536, 10.402, 19.416], [-0.464, 12.966, 19.419], [-5.864, 6.804, 19.414], [-6.89, 9.367, 19.416], [-1.007, 1.176, 19.426], [-2.036, 3.739, 19.411], [-3.074, 6.295, 19.394], [-3.823, 10.41, 21.552], [-4.856, 12.979, 21.57], [2.841, 6.816, 21.564], [1.048, 4.767, 21.569], [0.029, 7.329, 21.566], [-1.0, 9.894, 21.563], [-2.02, 12.464, 21.553], [-3.054, 15.022, 21.563], [-8.44, 8.873, 21.567], [1.819, 9.379, 21.567], [0.795, 11.948, 21.571], [-4.59, 5.793, 21.554], [-5.609, 8.36, 21.555], [-6.639, 10.915, 21.568], [-0.748, 2.72, 21.57], [-1.775, 5.285, 21.565], [-2.8, 7.846, 21.558], [-4.077, 8.854, 23.696], [-5.1, 11.418, 23.703], [2.586, 5.263, 23.712], [0.792, 3.212, 23.703], [-0.229, 5.777, 23.702], [-1.254, 8.338, 23.698], [-2.282, 10.903, 23.691], [-3.308, 13.464, 23.683], [-4.337, 16.03, 23.707], [1.565, 7.824, 23.709], [0.542, 10.389, 23.71], [-0.489, 12.954, 23.7], [-5.871, 6.803, 23.693], [-6.897, 9.366, 23.702], [-1.003, 1.162, 23.704], [-2.024, 3.727, 23.704], [-3.051, 6.285, 23.699], [-3.805, 10.405, 25.843], [-4.852, 12.975, 25.856], [2.834, 6.813, 25.855], [1.045, 4.764, 25.858], [0.039, 7.325, 25.859], [-1.009, 9.893, 25.843], [-2.033, 12.45, 25.851], [-3.046, 15.018, 25.85], [-8.445, 8.866, 25.848], [1.827, 9.367, 25.854], [0.794, 11.945, 25.849], [-4.598, 5.791, 25.838], [-5.616, 8.355, 25.842], [-6.657, 10.922, 25.854], [-0.734, 2.71, 25.854], [-1.749, 5.271, 25.849], [-2.795, 7.843, 25.84]]}}, {"contact_face": "(10-10)", "contact_strains_percent": [0.9, -4.5], "area_angstrom2": 114.0, "formula": "Al31Ga26Os109Sb53", "electron_barrier_eV": 0.45, "hole_barrier_eV": 0.4, "interface_energy_J_per_m2": 1.62, "rough_electron_barriers_at_the_semiconductors_upper_and_lower_faces_from_the_field_in_its_middle_eV": [0.33, 0.57], "k_mesh": [4, 2, 1], "largest_force_eV_per_angstrom": 0.107, "relaxation_settled": true, "thickest_mixed_layer_angstrom": 0.2, "contact_atoms": 109, "contact_atoms_over_3.6_angstrom_from_the_semiconductors": 68, "structure_from_the_learned_potential": {"lattice_angstrom": [[8.716, 0.0, 0.0], [0.0, 13.075, 0.0], [4.206, -5.799, 40.073]], "species": ["Os", "Os", "Os", "Os", "Os", "Os", "Os", "Os", "Os", "Os", "Os", "Os", "Os", "Os", "Os", "Os", "Os", "Os", "Os", "Os", "Os", "Os", "Os", "Os", "Os", "Os", "Os", "Os", "Os", "Os", "Os", "Os", "Os", "Os", "Al", "Os", "Os", "Os", "Os", "Os", "Al", "Al", "Sb", "Sb", "Sb", "Sb", "Al", "Al", "Al", "Al", "Sb", "Sb", "Sb", "Sb", "Sb", "Sb", "Sb", "Ga", "Ga", "Ga", "Ga", "Ga", "Ga", "Sb", "Sb", "Sb", "Sb", "Sb", "Sb", "Al", "Al", "Al", "Al", "Al", "Al", "Sb", "Sb", "Sb", "Sb", "Sb", "Sb", "Ga", "Ga", "Ga", "Ga", "Ga", "Ga", "Sb", "Sb", "Sb", "Sb", "Sb", "Sb", "Al", "Al", "Al", "Al", "Al", "Al", "Sb", "Sb", "Sb", "Sb", "Sb", "Sb", "Ga", "Ga", "Ga", "Ga", "Ga", "Ga", "Sb", "Sb", "Sb", "Sb", "Sb", "Sb", "Al", "Al", "Al", "Al", "Al", "Al", "Sb", "Sb", "Sb", "Sb", "Sb", "Sb", "Ga", "Ga", "Ga", "Ga", "Ga", "Ga", "Sb", "Sb", "Sb", "Sb", "Sb", "Sb", "Al", "Al", "Al", "Al", "Ga", "Ga", "Os", "Al", "Al", "Os", "Os", "Os", "Os", "Os", "Os", "Os", "Os", "Os", "Os", "Os", "Os", "Os", "Os", "Os", "Os", "Os", "Os", "Os", "Os", "Os", "Os", "Os", "Os", "Os", "Os", "Os", "Os", "Os", "Os", "Os", "Os", "Os", "Os", "Os", "Os", "Os", "Os", "Os", "Os", "Os", "Os", "Os", "Os", "Os", "Os", "Os", "Os", "Os", "Os", "Os", "Os", "Os", "Os", "Os", "Os", "Os", "Os", "Os", "Os", "Os", "Os", "Os", "Os", "Os", "Os", "Os", "Os", "Os"], "cartesian_positions_angstrom": [[0.157, 10.996, -16.525], [4.509, 10.996, -16.526], [0.151, 5.781, -16.466], [0.152, 3.145, -16.47], [4.509, 5.781, -16.464], [4.512, 3.146, -16.469], [0.159, 0.551, -16.48], [4.511, 0.552, -16.479], [4.504, 8.38, -16.453], [0.157, 8.38, -16.451], [6.693, 12.303, -15.717], [2.328, 4.464, -15.682], [6.689, 9.699, -15.693], [6.687, 4.46, -15.682], [2.335, 12.314, -15.7], [2.332, 9.696, -15.664], [6.693, 1.838, -15.651], [6.687, 7.088, -15.636], [2.335, 1.846, -15.647], [2.329, 7.087, -15.629], [4.5, 12.265, -14.186], [0.132, 4.464, -14.156], [0.175, 12.263, -14.185], [4.494, 4.464, -14.151], [4.479, 9.733, -14.15], [0.188, 9.73, -14.147], [0.157, 1.842, -14.102], [4.531, 1.843, -14.1], [4.507, 7.095, -14.077], [0.156, 7.096, -14.077], [6.71, 5.792, -13.29], [2.357, 3.159, -13.281], [2.349, 5.777, -13.275], [6.718, 3.123, -13.281], [6.694, 10.971, -13.284], [2.334, 11.015, -13.279], [2.35, 0.564, -13.208], [6.708, 0.489, -13.17], [6.682, 8.423, -13.124], [2.335, 8.398, -13.058], [0.002, 8.767, -11.749], [4.63, 8.854, -11.743], [4.518, 12.939, -11.63], [0.192, 12.933, -11.627], [0.7, 4.444, -11.564], [5.101, 4.455, -11.561], [6.603, 6.979, -11.01], [6.634, 1.979, -10.999], [2.267, 2.014, -10.993], [2.265, 6.927, -10.964], [2.259, 10.127, -10.748], [0.014, 6.717, -9.283], [4.389, 6.701, -9.273], [5.046, 10.774, -9.301], [8.098, 10.811, -9.318], [4.391, 2.13, -9.254], [0.03, 2.132, -9.242], [-0.027, -0.073, -7.716], [8.711, 4.396, -7.738], [8.69, 8.789, -7.656], [4.383, -0.07, -7.721], [4.362, 4.39, -7.736], [4.377, 8.768, -7.643], [6.537, 13.075, -6.152], [6.537, 4.358, -6.152], [6.537, 8.716, -6.152], [2.179, 0.0, -6.152], [2.179, 4.358, -6.152], [2.179, 8.716, -6.152], [6.537, 10.896, -4.608], [6.537, 2.179, -4.608], [6.537, 6.537, -4.608], [2.179, 10.896, -4.608], [2.179, 2.179, -4.608], [2.179, 6.537, -4.608], [0.0, 10.896, -3.064], [8.716, 2.179, -3.064], [8.716, 6.537, -3.064], [4.358, 10.896, -3.064], [4.358, 2.179, -3.064], [4.358, 6.537, -3.064], [0.0, 0.0, -1.532], [8.716, 4.358, -1.532], [8.716, 8.716, -1.532], [4.358, 0.0, -1.532], [4.358, 4.358, -1.532], [4.358, 8.716, -1.532], [6.537, 13.075, 0.0], [6.537, 4.358, 0.0], [6.537, 8.716, 0.0], [2.179, 0.0, 0.0], [2.179, 4.358, 0.0], [2.179, 8.716, 0.0], [6.537, 10.896, 1.544], [6.537, 2.179, 1.544], [6.537, 6.537, 1.544], [2.179, 10.896, 1.544], [2.179, 2.179, 1.544], [2.179, 6.537, 1.544], [0.0, 10.896, 3.088], [8.716, 2.179, 3.088], [8.716, 6.537, 3.088], [4.358, 10.896, 3.088], [4.358, 2.179, 3.088], [4.358, 6.537, 3.088], [0.0, 0.0, 4.62], [8.716, 4.358, 4.62], [8.716, 8.716, 4.62], [4.358, 0.0, 4.62], [4.358, 4.358, 4.62], [4.358, 8.716, 4.62], [6.537, 13.075, 6.152], [6.537, 4.358, 6.152], [6.537, 8.716, 6.152], [2.179, 0.0, 6.152], [2.179, 4.358, 6.152], [2.179, 8.716, 6.152], [6.533, 10.898, 7.708], [6.534, 2.179, 7.715], [6.534, 6.536, 7.623], [2.175, 10.898, 7.708], [2.176, 2.179, 7.715], [2.176, 6.536, 7.623], [8.713, 6.532, 9.12], [4.355, 6.532, 9.12], [8.711, 10.913, 9.286], [4.353, 10.913, 9.286], [8.712, 2.153, 9.301], [4.354, 2.154, 9.301], [4.357, 8.652, 10.692], [8.716, 8.652, 10.692], [4.353, 4.418, 10.707], [8.711, 4.418, 10.707], [8.704, 13.062, 10.9], [4.346, 13.062, 10.9], [6.536, 8.414, 12.212], [2.178, 8.415, 12.212], [6.531, 4.674, 12.238], [2.172, 4.674, 12.238], [6.524, 13.055, 12.457], [2.166, 13.055, 12.458], [4.359, 2.411, 14.191], [0.001, 2.411, 14.191], [0.006, 10.612, 14.194], [4.364, 10.612, 14.194], [-0.0, 7.836, 14.197], [4.358, 7.836, 14.197], [6.535, 6.518, 14.231], [8.714, 5.161, 14.215], [4.355, 5.161, 14.215], [2.176, 6.519, 14.23], [6.536, 3.787, 14.753], [2.178, 3.787, 14.753], [2.18, 9.218, 14.764], [6.538, 9.218, 14.764], [6.544, 11.823, 14.848], [2.186, 11.823, 14.848], [2.179, 1.196, 14.849], [6.537, 1.196, 14.849], [-0.0, 6.503, 16.39], [4.358, 6.503, 16.39], [4.358, 1.254, 16.454], [-0.001, 1.254, 16.454], [0.0, 11.764, 16.459], [4.359, 11.764, 16.459], [-0.0, 3.881, 16.444], [4.358, 3.881, 16.444], [4.358, 9.142, 16.448], [-0.0, 9.142, 16.448], [2.179, 7.815, 17.152], [2.18, 5.201, 17.157], [6.537, 7.815, 17.152], [6.538, 5.202, 17.155], [6.538, 10.442, 17.207], [2.18, 10.442, 17.207], [6.537, 2.576, 17.208], [2.179, 2.576, 17.208], [6.538, 13.046, 17.26], [2.18, 13.046, 17.259], [4.357, 13.047, 18.845], [0.0, 13.047, 18.845], [4.358, 2.581, 18.778], [0.0, 2.581, 18.778], [4.359, 5.207, 18.765], [0.0, 5.207, 18.765], [4.358, 7.814, 18.761], [0.0, 7.814, 18.761], [4.358, 10.437, 18.781], [0.0, 10.437, 18.781], [6.536, 1.285, 19.634], [2.178, 1.286, 19.636], [6.537, 3.904, 19.575], [2.179, 3.904, 19.573], [6.537, 6.509, 19.597], [2.179, 6.51, 19.594], [6.537, 9.112, 19.574], [2.179, 9.112, 19.574], [6.536, 11.733, 19.643], [2.178, 11.733, 19.643], [4.356, 1.285, 21.202], [0.0, 1.285, 21.202], [4.359, 3.894, 21.166], [-0.0, 3.894, 21.166], [4.36, 6.511, 21.178], [0.0, 6.512, 21.177], [4.357, 9.122, 21.164], [0.002, 9.122, 21.164], [4.357, 11.739, 21.214], [-0.0, 11.739, 21.214], [6.537, 2.591, 22.011], [2.179, 2.593, 22.024], [6.538, 5.199, 21.994], [2.18, 5.199, 21.987], [6.539, 7.82, 21.988], [2.18, 7.814, 22.005], [6.537, 10.422, 22.015], [2.179, 10.421, 22.017], [6.536, 13.053, 22.03], [2.177, 13.052, 22.031]]}, "structure_relaxed_in_r2scan": {"lattice_angstrom": [[8.716, 0.0, 0.0], [0.0, 13.075, 0.0], [4.223, -5.786, 40.083]], "species": ["Os", "Os", "Os", "Os", "Os", "Os", "Os", "Os", "Os", "Os", "Os", "Os", "Os", "Os", "Os", "Os", "Os", "Os", "Os", "Os", "Os", "Os", "Os", "Os", "Os", "Os", "Os", "Os", "Os", "Os", "Os", "Os", "Os", "Os", "Al", "Os", "Os", "Os", "Os", "Os", "Al", "Al", "Sb", "Sb", "Sb", "Sb", "Al", "Al", "Al", "Al", "Sb", "Sb", "Sb", "Sb", "Sb", "Sb", "Sb", "Ga", "Ga", "Ga", "Ga", "Ga", "Ga", "Sb", "Sb", "Sb", "Sb", "Sb", "Sb", "Al", "Al", "Al", "Al", "Al", "Al", "Sb", "Sb", "Sb", "Sb", "Sb", "Sb", "Ga", "Ga", "Ga", "Ga", "Ga", "Ga", "Sb", "Sb", "Sb", "Sb", "Sb", "Sb", "Al", "Al", "Al", "Al", "Al", "Al", "Sb", "Sb", "Sb", "Sb", "Sb", "Sb", "Ga", "Ga", "Ga", "Ga", "Ga", "Ga", "Sb", "Sb", "Sb", "Sb", "Sb", "Sb", "Al", "Al", "Al", "Al", "Al", "Al", "Sb", "Sb", "Sb", "Sb", "Sb", "Sb", "Ga", "Ga", "Ga", "Ga", "Ga", "Ga", "Sb", "Sb", "Sb", "Sb", "Sb", "Sb", "Al", "Al", "Al", "Al", "Ga", "Ga", "Os", "Al", "Al", "Os", "Os", "Os", "Os", "Os", "Os", "Os", "Os", "Os", "Os", "Os", "Os", "Os", "Os", "Os", "Os", "Os", "Os", "Os", "Os", "Os", "Os", "Os", "Os", "Os", "Os", "Os", "Os", "Os", "Os", "Os", "Os", "Os", "Os", "Os", "Os", "Os", "Os", "Os", "Os", "Os", "Os", "Os", "Os", "Os", "Os", "Os", "Os", "Os", "Os", "Os", "Os", "Os", "Os", "Os", "Os", "Os", "Os", "Os", "Os", "Os", "Os", "Os", "Os", "Os", "Os", "Os", "Os", "Os"], "cartesian_positions_angstrom": [[0.137, 10.983, -16.531], [4.486, 10.983, -16.532], [0.147, 5.772, -16.46], [0.143, 3.14, -16.457], [4.507, 5.771, -16.459], [4.503, 3.14, -16.458], [0.129, 0.543, -16.473], [4.499, 0.543, -16.472], [4.488, 8.371, -16.448], [0.136, 8.371, -16.448], [6.671, 12.29, -15.718], [2.304, 4.453, -15.677], [6.669, 9.699, -15.712], [6.663, 4.452, -15.68], [2.314, 12.306, -15.679], [2.31, 9.691, -15.664], [6.668, 1.82, -15.623], [6.666, 7.095, -15.613], [2.308, 1.834, -15.638], [2.308, 7.082, -15.617], [4.447, 12.249, -14.19], [0.112, 4.459, -14.148], [0.177, 12.244, -14.185], [4.47, 4.452, -14.149], [4.442, 9.727, -14.17], [0.18, 9.731, -14.167], [0.134, 1.823, -14.097], [4.503, 1.825, -14.095], [4.487, 7.086, -14.079], [0.138, 7.086, -14.083], [6.718, 5.782, -13.311], [2.347, 3.144, -13.311], [2.372, 5.764, -13.289], [6.709, 3.132, -13.309], [6.674, 10.974, -13.339], [2.322, 10.993, -13.21], [2.312, 0.553, -13.229], [6.667, 0.507, -13.19], [6.649, 8.415, -13.167], [2.302, 8.376, -13.159], [0.005, 8.749, -11.823], [4.593, 8.861, -11.802], [4.465, 12.901, -11.66], [0.163, 12.899, -11.655], [0.686, 4.423, -11.593], [5.068, 4.451, -11.594], [6.598, 6.982, -11.04], [6.684, 1.98, -11.027], [2.326, 2.009, -11.019], [2.249, 6.919, -10.987], [2.249, 10.007, -10.755], [0.009, 6.708, -9.286], [4.381, 6.698, -9.275], [5.072, 10.812, -9.254], [8.073, 10.839, -9.255], [4.456, 2.13, -9.265], [0.091, 2.129, -9.259], [-0.029, -0.057, -7.705], [8.715, 4.391, -7.744], [8.692, 8.789, -7.654], [4.389, -0.059, -7.713], [4.365, 4.389, -7.739], [4.378, 8.776, -7.649], [6.537, 13.075, -6.152], [6.537, 4.358, -6.152], [6.537, 8.716, -6.152], [2.179, 0.0, -6.152], [2.179, 4.358, -6.152], [2.179, 8.716, -6.152], [6.537, 10.896, -4.608], [6.537, 2.179, -4.608], [6.537, 6.537, -4.608], [2.179, 10.896, -4.608], [2.179, 2.179, -4.608], [2.179, 6.537, -4.608], [0.0, 10.896, -3.064], [8.716, 2.179, -3.064], [8.716, 6.537, -3.064], [4.358, 10.896, -3.064], [4.358, 2.179, -3.064], [4.358, 6.537, -3.064], [0.0, 0.0, -1.532], [8.716, 4.358, -1.532], [8.716, 8.716, -1.532], [4.358, 0.0, -1.532], [4.358, 4.358, -1.532], [4.358, 8.716, -1.532], [6.537, 13.075, 0.0], [6.537, 4.358, 0.0], [6.537, 8.716, 0.0], [2.179, 0.0, 0.0], [2.179, 4.358, 0.0], [2.179, 8.716, 0.0], [6.537, 10.896, 1.544], [6.537, 2.179, 1.544], [6.537, 6.537, 1.544], [2.179, 10.896, 1.544], [2.179, 2.179, 1.544], [2.179, 6.537, 1.544], [0.0, 10.896, 3.088], [8.716, 2.179, 3.088], [8.716, 6.537, 3.088], [4.358, 10.896, 3.088], [4.358, 2.179, 3.088], [4.358, 6.537, 3.088], [0.0, 0.0, 4.62], [8.716, 4.358, 4.62], [8.716, 8.716, 4.62], [4.358, 0.0, 4.62], [4.358, 4.358, 4.62], [4.358, 8.716, 4.62], [6.537, 13.075, 6.152], [6.537, 4.358, 6.152], [6.537, 8.716, 6.152], [2.179, 0.0, 6.152], [2.179, 4.358, 6.152], [2.179, 8.716, 6.152], [6.538, 10.904, 7.72], [6.538, 2.173, 7.725], [6.537, 6.536, 7.643], [2.18, 10.904, 7.72], [2.179, 2.173, 7.725], [2.179, 6.536, 7.643], [8.716, 6.538, 9.151], [4.358, 6.538, 9.151], [8.717, 10.944, 9.292], [4.359, 10.944, 9.292], [8.717, 2.136, 9.304], [4.359, 2.137, 9.304], [4.357, 8.691, 10.696], [8.716, 8.691, 10.696], [4.358, 4.394, 10.708], [8.716, 4.394, 10.708], [8.72, 13.071, 10.964], [4.362, 13.072, 10.963], [6.536, 8.431, 12.221], [2.178, 8.426, 12.221], [6.537, 4.641, 12.259], [2.179, 4.639, 12.26], [6.542, 13.052, 12.561], [2.184, 13.052, 12.562], [4.361, 2.454, 14.168], [-0.006, 2.455, 14.168], [-0.006, 10.571, 14.179], [4.358, 10.571, 14.178], [0.001, 7.831, 14.219], [4.356, 7.832, 14.219], [6.537, 6.527, 14.142], [8.716, 5.184, 14.227], [4.357, 5.185, 14.227], [2.179, 6.523, 14.147], [6.535, 3.83, 14.814], [2.177, 3.824, 14.813], [2.178, 9.169, 14.814], [6.537, 9.164, 14.818], [6.533, 11.804, 14.902], [2.176, 11.801, 14.9], [2.177, 1.225, 14.903], [6.536, 1.222, 14.905], [-0.005, 6.515, 16.402], [4.358, 6.515, 16.402], [4.356, 1.268, 16.462], [-0.001, 1.269, 16.461], [-0.003, 11.764, 16.463], [4.357, 11.763, 16.463], [-0.002, 3.9, 16.465], [4.357, 3.9, 16.465], [4.357, 9.132, 16.474], [-0.003, 9.132, 16.474], [2.177, 7.82, 17.205], [2.178, 5.208, 17.186], [6.535, 7.82, 17.209], [6.536, 5.207, 17.193], [6.535, 10.428, 17.192], [2.177, 10.427, 17.19], [6.535, 2.6, 17.198], [2.177, 2.599, 17.2], [6.535, 13.053, 17.235], [2.177, 13.05, 17.231], [4.356, 13.052, 18.834], [-0.003, 13.052, 18.834], [4.356, 2.586, 18.789], [-0.001, 2.586, 18.79], [4.356, 5.211, 18.778], [-0.001, 5.211, 18.779], [4.354, 7.821, 18.79], [0.001, 7.821, 18.79], [4.357, 10.44, 18.787], [-0.004, 10.44, 18.786], [6.536, 1.287, 19.642], [2.178, 1.289, 19.639], [6.536, 3.906, 19.593], [2.179, 3.906, 19.59], [6.535, 6.515, 19.624], [2.178, 6.516, 19.625], [6.537, 9.118, 19.599], [2.179, 9.12, 19.594], [6.533, 11.739, 19.65], [2.174, 11.739, 19.652], [4.354, 1.292, 21.203], [-0.002, 1.291, 21.204], [4.36, 3.902, 21.185], [-0.006, 3.901, 21.184], [4.36, 6.516, 21.196], [-0.004, 6.516, 21.195], [4.352, 9.128, 21.186], [-0.001, 9.128, 21.185], [4.356, 11.74, 21.216], [-0.001, 11.74, 21.216], [6.535, 2.591, 22.033], [2.176, 2.593, 22.04], [6.535, 5.207, 21.999], [2.175, 5.206, 21.99], [6.536, 7.825, 22.014], [2.177, 7.819, 22.025], [6.54, 10.434, 22.028], [2.181, 10.431, 22.028], [6.539, 13.054, 22.017], [2.182, 13.054, 22.015]]}}], "notes_on_the_results": {"notes": ["at electron barriers under 0.15 eV the Fermi level is inside r²SCAN's own conduction band, whose electrons may hold the barrier up", "at hole barriers under −0.03 eV the Fermi level is inside r²SCAN's own valence band, whose holes may hold the barrier up", "the search could add or remove atoms at the chemical potentials given, as if from a reservoir, and the interface energy includes what that gained; had the two crystals been their only source, with pure elements left over or the alloy's proportions shifted, the same cells would give 1.50 J/m², or less if those elements reacted in turn", "along (001) this ordered alloy is a stack of pure planes, and the search tried only three of each face's four endings, so which parent compound's layer meets the contact, and a surplus of up to a plane, may come from that limit or from only a slight preference"]}, "run_times": ["structure search with the learned potential PET-MAD, 5 runs (143 to 245 atoms): 841 to 1,616 s each on 16 vCPUs (AMD EPYC).", "r²SCAN relaxation in our DFT code, 3 runs (210 to 245 atoms): 399 to 541 s each on 60 vCPUs (AMD EPYC, Intel Xeon).", "r²SCAN single point in our DFT code (210 atoms): 1,083 s on 60 vCPUs (AMD EPYC).", "r²SCAN relaxation in our DFT code (143 atoms): 402 s on 16 vCPUs (AMD EPYC).", "r²SCAN single point in our DFT code, 3 runs (143 to 245 atoms): 144 to 375 s each on 60 vCPUs (AMD EPYC, Intel Xeon)."]}